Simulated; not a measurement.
{"formula": "NiCo2S4", "space_group": "Fd-3m", "property": "Bader charges", "method": {"name": "r²SCAN, with Bader's analysis of the density", "program": "our DFT code", "known_error": "In our tests on over 100 crystals, our DFT code's and VASP's mean charges of an element differed by 0.01 e in the median, and by about 0.3 e at most, in perchlorates, where our DFT code's match a calculation with all the electrons."}, "notes": ["A Bader charge is not an oxidation state: in a salt it's usually smaller, and in an alloy it also counts how the atoms share the space.", "Our own script averages the atoms' charges, and gives any maximum of the density on a bond between two like atoms of a non-metal or metalloid to those atoms.", "Electrons between the atoms, as in an electride, count as an atom's unless the density has a maximum there."], "values": {"mean_charges_e": {"Ni": 0.55, "Co": 0.76, "S": -0.52}, "mean_basin_volumes_Å3": {"Ni": 12.3, "Co": 8.9, "S": 17.6}}, "structure": {"origin_choice": 2, "cell": {"a": 9.299}, "sites": [["Ni", "8a", 0.125, 0.125, 0.125], ["Co", "16d", 0.5, 0.5, 0.5], ["S", "32e", 0.259, 0.259, 0.259]], "relaxed_in": "r²SCAN", "starting_structure": "a calculated one from the Materials Project"}, "ground_state": {"method": "r²SCAN", "program": "our DFT code", "energy_above_hull_meV_per_atom": 0, "magnetic_order": "none"}, "run_times": {"this_property": ["Our DFT code, r²SCAN single point with Bader charges (14 atoms, 432 k-points): 23 s on 4 vCPUs (AMD EPYC)."]}}